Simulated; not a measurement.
{"material": "P-6m2 TaN(10-10) on Pm-3m YPt₃(100)", "family": "joints between two conductors", "design": {"substrate": "YPt3", "film": "TaN P-6m2", "fit": 1}, "method": "One abrupt interface between two stoichiometric slabs in vacuum, at 0 K, with the film strained to the substrate. Indices are on the axes of each space group's standard setting. Each crystal was relaxed beforehand in r²SCAN+rVV10 in VASP. The learned potential PET-MAD ranked its faces and endings, and with D3 chose the arrangement, and but for magnetic metals and some other magnets set the film's thinning and inner displacements and each slab's far face, which DFT holds as they are. r²SCAN+rVV10 in our DFT code (PAW, 480 eV, dipole correction) relaxed up to 6 Å on each side of the interface, and the same atoms of each slab alone, for up to three pairs of endings. The values are those of the pair with the highest work of separation less the cost of its two cuts, which is the potential's less what the bare slabs gain in DFT.", "check_against_measurements": {"summary": "The works were compared with published values for 30 pairs. The 6 pairs of solid elements, whose values rest on estimated surface energies, were 0.27 J/m² off (root mean square), but the 24 of a metal on a carbide, nitride or boride, mostly measured as liquid drops and then raised by 28% (the median by which the solid metals' calculated surface energies exceed their liquids' measured surface tensions), were 1.3 J/m² too high on average, and their differences hardly beat predicting none (1.15 against 1.26 J/m²). The work functions of 41 faces, nearly all of elements, were 0.31 eV off, and 0.11 eV too low on average. Works between other compounds, and the distance, are unchecked. About a fifth of the library was added after this comparison: most of its magnets, ordered alloys and semimetals, every crystal of over 24 atoms, and those with Pr, Nd or a noble gas.", "properties": {"work of separation": {"bar": "missed, with an error in a change of 1.18 J/m², against a bar of 0.45 and 1.44 for predicting no change", "least_change_taken_as_resolved": "1.45 J/m²"}, "contact potential": {"bar": "missed, with an error in a change of 0.41 eV, against a bar of 0.30 and 0.82 for predicting no change", "least_change_taken_as_resolved": "0.45 eV"}}}, "warnings": ["Nothing tests how far the two crystals would react in time, or whether this interface could be grown. Other faces, endings or oxygen contents can give very different values."], "substrate": {"formula": "YPt3", "space_group": "Pm-3m", "lattice_lengths_A": [4.088, 4.088, 4.088], "face": "(100)", "cells_in_the_ending": 1, "outer_planes_before_relaxing": "YPt, Pt₂ at 2.0 Å", "on_the_relaxed_bare_face": "each element's outermost atom lies at a depth of 0.0 Å for Y and 0.2 Å for Pt", "bare_work_function_eV": 4.01}, "film": {"formula": "TaN", "space_group": "P-6m2", "lattice_lengths_A": [2.931, 2.931, 2.881], "face": "(10-10)", "cells_in_the_ending": 1, "outer_planes_before_relaxing": "N, Ta at 0.8 Å, N at 2.5 Å", "on_the_relaxed_bare_face": "each element's outermost atom lies at a depth of 0.0 Å for N and 0.6 Å for Ta", "note": "The lattice lengths are the unstrained crystal's, and the bare levels the strained film's.", "bare_work_function_eV": 5.45}, "fit": "2 cells of TaN(10-10) on 1 of YPt₃(100), with [1-21-3] along [010], in 16.7 Å² and 32 atoms; the film is strained by +0.4% and −1.4% in the plane and +0.4% along its normal", "values": {"work_of_separation_J_per_m2": 2.88, "shortest_distance_across_A": 2.1, "contact_potential_eV": 1.45}, "standard_errors": {"work_of_separation_J_per_m2": 0.06, "contact_potential_eV": 0.68, "shortest_distance_across_A": 0.02}, "definitions": {"work_of_separation_J_per_m2": "The energy to part the interface into two relaxed slabs, with the film still strained.", "shortest_distance_across_A": "The shortest distance between an atom of the substrate and one of the film.", "contact_potential_eV": "The film's work function less the substrate's, on the bare faces that join.", "standard_errors": "Rough allowances for tied endings, a field in a slab, charge in r²SCAN's bands or a semimetal's gap on the k-mesh. They aren't statistical, and leave out the method's own error."}, "search": ["the learned potential PET-MAD, with D3's dispersion, relaxed 32 placings of 2 pairs of endings, and has a work of separation of 2.63 J/m² for this one", "YPt₃ ends, before relaxing and in one cell of its face, in YPt, Pt₂ at 2.0 Å", "TaN ends, before relaxing and in one cell of its face, in N, Ta at 0.8 Å, N at 2.5 Å"], "other_endings": ["in the same DFT with YPt₃ ending in Pt₂, YPt at 2.0 Å, which ranks 0.14 J/m² behind: contact potential +0.09 eV and work of separation 2.76 J/m², with a bare work function of 5.36 eV for YPt₃ and N–Pt nearest across (its joined cell's furthest atom, of N, moved 0.22 Å)", "another pair of endings ties with the first, in this ranking or in the potential's alone, so its values could have come first"], "bonding": "shortest distance across 2.10 Å (N–Pt, the film's atom first); contacts within 1.17 times their covalent radii and 0.7 Å of both atoms' shortest: N–Pt 6.0 per nm² at 2.10 Å, N–Y 6.0 per nm² at 2.28 Å", "structure": {"cell_A": [[4.088, 0.0, 0.0], [0.0, 4.088, 0.0], [0.0, 0.0, 38.4]], "symbols": "Pt Pt Y Pt Pt Pt Y Pt Pt Pt Y Pt Ta N Ta N Ta N Ta N Ta N Ta N Ta N Ta N Ta N Ta N", "substrate_atoms": 12, "positions_from_the_learned_potential_A": [[4.09, 2.04, 7.6], [2.04, 4.09, 7.6], [0.0, 0.0, 9.55], [2.04, 2.04, 9.57], [4.09, 2.04, 11.6], [2.04, 4.09, 11.6], [4.09, 0.0, 13.62], [2.04, 2.04, 13.63], [4.09, 2.05, 15.68], [2.04, 4.09, 15.68], [4.09, 0.0, 17.68], [2.04, 2.05, 17.74], [2.04, 0.01, 30.8], [4.08, 0.01, 29.95], [1.02, 1.03, 28.27], [3.06, 1.03, 27.42], [2.04, 0.01, 25.73], [0.0, 0.01, 24.88], [1.02, 1.03, 23.18], [3.07, 1.03, 22.34], [0.01, 2.05, 20.61], [0.0, 0.01, 19.95], [4.09, 2.06, 30.8], [2.04, 2.06, 29.95], [3.06, 3.08, 28.27], [1.02, 3.07, 27.42], [4.09, 2.05, 25.73], [2.04, 2.05, 24.88], [3.07, 3.07, 23.18], [1.03, 3.07, 22.34], [2.05, 0.01, 20.61], [2.05, 2.05, 19.87]], "relaxed_positions_A": [[4.09, 2.04, 7.6], [2.04, 4.09, 7.6], [0.0, 0.0, 9.55], [2.04, 2.04, 9.57], [4.09, 2.04, 11.6], [2.04, 4.09, 11.6], [4.09, -0.0, 13.63], [2.04, 2.04, 13.62], [4.09, 2.04, 15.68], [2.04, 4.09, 15.68], [4.09, 0.0, 17.66], [2.04, 2.05, 17.8], [2.04, 0.01, 30.76], [4.09, 0.01, 29.92], [1.02, 1.03, 28.23], [3.06, 1.03, 27.38], [2.04, 0.0, 25.69], [0.0, 0.0, 24.84], [1.02, 1.03, 23.14], [3.07, 1.03, 22.29], [0.0, 2.05, 20.58], [0.0, 0.0, 19.94], [4.09, 2.05, 30.76], [2.04, 2.05, 29.92], [3.07, 3.07, 28.23], [1.02, 3.07, 27.38], [4.09, 2.05, 25.69], [2.05, 2.05, 24.84], [3.07, 3.07, 23.14], [1.03, 3.07, 22.29], [2.05, 0.0, 20.58], [2.05, 2.05, 19.9]], "largest_force_eV_per_A": 0.016}, "run_times": ["structure search with the learned potential PET-MAD and D3 (32 atoms): 83 s on 16 vCPUs (AMD EPYC).", "r²SCAN+rVV10 relaxation of a slab in our DFT code, 5 runs (12 to 32 atoms): 27 to 97 s each on 16 vCPUs (Intel Xeon).", "r²SCAN+rVV10 single point of a slab in our DFT code, 5 runs (12 to 32 atoms): 16 to 102 s each on 16 vCPUs (AMD EPYC, Intel Xeon)."]}